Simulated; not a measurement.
{"formula": "AgSO3F", "space_group": "P2_1", "property": "point defect", "of": {"defect": "F on O's site", "site": ["O", "2a", 0.0593, 0.2676, 0.7523]}, "method": {"name": "HSE06 supercell at one k-point, with the atoms held where r²SCAN left them after a search in PBEsol, and corrected for its size", "program": "VASP 6.6.1, with our DFT code for the band gap and the permittivities, and pydefect 0.10.1 for the correction", "known_error": "This sort of defect wasn't checked systematically, but donors' levels deeper than 0.1 eV were 0.3 eV from measured ones on average, and anion vacancies' 0.5 eV; it binds localised holes less deeply than our study in r²SCAN, by up to 2 eV in the widest gaps."}, "notes": ["Only the nearest neighbours are listed, so longer bonds may be left out.", "The remaining notes are on the crystal's structure and ground state.", "r²SCAN puts Cu's and Ag's filled d levels too high, so such a compound's gap is typically 0.8 to 1.5 eV too narrow, and can close."], "caution": "Some of these results are doubtful; see the notes after them.", "structure": {"cell": {"a": 5.402, "b": 8.205, "c": 7.57, "beta": 94.94}, "sites": [["Ag", "2a", 0.2074, 0, 0.1942], ["Ag", "2a", 0.2076, 0.5253, 0.2227], ["S", "2a", 0.2742, 0.2844, 0.6511], ["S", "2a", 0.3231, 0.7619, 0.8228], ["O", "2a", 0.0593, 0.2676, 0.7523], ["O", "2a", 0.2156, 0.6151, 0.8896], ["O", "2a", 0.2201, 0.9144, 0.8791], ["O", "2a", 0.2632, 0.4164, 0.5261], ["O", "2a", 0.4067, 0.2599, 0.1705], ["O", "2a", 0.488, 0.7646, 0.2457], ["F", "2a", 0.2396, 0.7582, 0.6177], ["F", "2a", 0.2587, 0.1233, 0.5315]], "relaxed_in": "r²SCAN", "starting_structure": "a calculated one from the Materials Project"}, "values": {"host_band_gap_eV": 4.39, "stable_charges": [1, -1], "transition_levels": [{"charges": "+1/-1", "above_valence_band_eV": 2.03, "below_conduction_band_eV": 2.37}]}, "ground_state": {"method": "r²SCAN", "program": "our DFT code", "energy_above_hull_meV_per_atom": 0, "magnetic_order": "none"}, "notes_on_the_results": {"notes": ["Charges from +1 to −1 were calculated, in a supercell of 72 atoms whose images lie 9.7 Å apart. There, at one mean-value k-point, away from Γ, VASP relaxed 13 defect structures with PBEsol, and then, with r²SCAN, the best at each charge that the defect held. A relaxation stops, often at its first step in the second functional, once it is predicted to gain under 4 meV more in the first or 8 meV in the second, and that gain is counted. One that runs out of steps may have up to 50 meV left. The size correction (after Kumagai and Oba) uses a static permittivity of 5.6 to 6.3 by axis. Of three sites it is on the one that is lowest at a charge of +1, by 0.02 and 0.20 eV in PBEsol. Its other charges were started only there, and on another site its levels may differ. Of the six sites that O has, only three were calculated.", "VASP then ran HSE06 on four of the defect's structures and on the perfect cell, with the atoms held. Those are the states that were stable in r²SCAN or might become so, and the hybrid hasn't tested any other charge. The valence-band top is the perfect cell's highest level, moved by r²SCAN's step from its k-point to the true top, and the gap of 4.4 eV is HSE06's by our DFT code.", "As the Fermi level rises through the gap, the defect's charge goes from +1 to −1. (+1/−1) lies 2.03 eV above the valence-band top and 2.37 eV below the conduction-band bottom. It takes more than one electron at once (negative U), and there the charge 0 lies 1.01 eV higher.", "Counting from the valence-band top, the study from r²SCAN's energies, in the same gap, has (+1/0) unsettled at 1.60 eV; (0/−1) at 1.90 eV. That study's energy at a charge of 0 isn't plain r²SCAN's, whose self-interaction tends to spread a carrier. The trapped hole's energy is taken from its orbital, as calculated in the same structure without that carrier.", "At a charge of +1, it has 1 S at 1.55 Å, where O had 1 S at 1.45 Å. At a charge of −1, it has 3 Ag at 2.14 to 2.38 Å, where O had 1 S at 1.45 Å and 1 Ag at 2.44 Å (of which 1 S is now 2.73 Å away), and lies 1.4 Å off the site, and 2 O atoms have moved 1.2 Å off their sites.", "At a charge of −1, HSE06 leaves a force of 1.0 eV/Å, net of any in the perfect cell, on an atom, so that state might gain up to some tenths of an eV by relaxing. With self-interaction taken out, the study in r²SCAN traps a hole 1.90 eV from the valence-band top, at a charge of 0. Methods can differ by half an eV or more on such a carrier, even on one structure.", "HSE06 often makes so wide a gap too narrow, by a few tenths of an eV or, in the widest, by over 2 eV, so levels may lie further from one edge or both than is given, and one just inside the true gap may be missed."]}, "run_times": {"this_property": ["Our DFT code, r²SCAN single point (24 atoms, 36 k-points): 24 s on 4 vCPUs (Intel Xeon 6975P-C).", "Our DFT code, HSE06 single point with band energies (24 atoms, 36 k-points, bands at 1 k-point): 2.5 min on 16 vCPUs (AMD EPYC).", "Our DFT code, r²SCAN single point with band energies (24 atoms, 60 k-points, bands at 4 k-points): 18 s on 4 vCPUs (AMD EPYC 9R45).", "Our DFT code, r²SCAN DFPT Γ-point phonons, permittivity and Born charges with their ground state (24 atoms, 36 k-points, further k-points of its own for the field's response): 7 s on one H100 GPU.", "pydefect, finite-size charge corrections, 21 runs: 2 to 4 s each on 4 vCPUs, summing to 56 s.", "Its runs, timed or not, include those on the perfect crystal, and the semilocal search for the defect's structures."]}}